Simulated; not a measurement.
{"film": "amorphous In–Ga–Zn oxide (In:Ga:Zn = 1:1:2)", "defect": "one added H", "method": "Plane-wave PAW DFT in VASP 6.6.1, with the potentials In_d, Ga_d_GW, Zn, O and H, at 450 eV, in a periodic amorphous cell of about 72 metal atoms, made self-consistent at the one k-point (¼, ¼, ¼). Each run begins with a rough one in PBEsol, which in a charged cell gives a BRMIX warning, as it starts from neutral atoms. Every run is a single point at a structure that r²SCAN relaxed in our DFT code, in a cell that a learned potential had quenched. A defect's structure is a minimum from a search about one site. It needn't be the lowest there, nor its charge the stable one. The cell has one defect for about 100 O, and a uniform background cancels any charge. Its O are matched to the perfect film's by the least movement, which also names any vacant site, and a distance from the defect is from the nearest of that site and its H. r²SCAN and LAK are meta-GGAs, and HSE06 is a screened hybrid. A quadrupole coupling, as NMR sees it, is C_Q = eQV_zz/h, where V_zz is the largest principal value in size of the electric field gradient at the nucleus, with the atoms at rest and no spin. η is that tensor's asymmetry, from 0 to 1, and near 1 the sign of C_Q means little. Q is 2.85783 for ²H, −25.58 for ¹⁷O, 772 for ¹¹⁵In, 107 for ⁷¹Ga and 122 for ⁶⁷Zn, in mb (Pyykkö, Mol. Phys. 116, 1328, 2018), the last good to 8%. The cores are frozen, so their polarisation is left out. The atoms described are any H, any hydroxyl's O, the nearest metal to any H on metal and, where electrons are trapped, the nearby metal or pair of metals whose spheres gain most s electrons in r²SCAN. Beside an H, those must also match the metals that hold the electrons in our DFT code. If that leaves no O or no metal, the most changed one is added, which is that within 4 Å whose 1s level the defect moves most, up or down. In, Ga and Zn count as bonded to O within 2.65, 2.35 and 2.5 Å, and to H within 2.45, 2.2 and 2.25, and H to O within 1.3.", "film's_making": "The film is modelled by 8 cubic, periodic and stoichiometric cells of 162 atoms, with no surface and no hydrogen of their own. A learned potential cooled each from a melt, at 30 K/ps from 1,900 to 700 K, at no pressure. Most compositions were cooled more slowly, but those like this one then tend to crystallise. r²SCAN relaxed the cells to zero pressure, though a cube keeps a shear stress of about 1 GPa, and aged them: it put a vacancy (neutral, and +2) or a proton at each O, or a hydride beside each metal atom, relaxed, undid that and relaxed again, and kept any form that was over 0.04 eV lower with no O–O or metal–metal bond. A wider search can still find lower ones. A sputtered or ALD film isn't made so, and its structure may differ.", "known_errors": "Against PySCF's r²SCAN with all electrons in 11 small molecules, the gradients at In, Ga and Zn were on average 10 to 12% too small with the usual potentials, and 2 to 4% with semicore ones, which free the next s and p shells. With either they were about 4% too small at O, and 3% too large at H. In four cells of amorphous InGaZnO₄, semicore potentials raised In's by 10%, Ga's by 9% and Zn's by 4%. No value here is corrected for that. In five defects' cells with the usual potentials, a cutoff of 600 eV or four k-points moved an element's in r²SCAN by under 1% on average. No larger cell was tried, and no second code has repeated a film.", "lab_check": "Against seven measured couplings of Zn, Ga and O in crystalline oxides and hydroxides, r²SCAN's median miss was 20%, which misses our bar of 15%, LAK's 20% and HSE06's 18%. r²SCAN's were 20 to 26% too small at three Ga, 43% at the one Zn, and up to 17% too large at three O. With semicore potentials, which we tried afterwards, its median miss was 18%. We found none at In or H, or in a film.", "series": "Quadrupole couplings: added H atoms in amorphous In–Ga–Zn oxide (In:Ga:Zn = 1:1:2)", "cell": {"name": "cell 3, site 109", "atoms_with_no_defect": "In18 Ga18 Zn36 O90", "side_Å": 12.61, "film's_density_g/cm³": 5.67}, "charge": "−1", "hydrogen_is": "a hydroxyl", "atoms_within_4_Å_of_the_defect_or_described_below,_by_their_numbers_in_this_cell,_xyz_in_Å": "H 162: 0.00 0.00 0.00; O 144: -0.47 0.75 0.44; O 74: 0.73 -1.20 -1.43; Zn 65: -2.32 0.65 -0.25; Zn 60: -0.14 0.31 2.41; Zn 50: 1.53 0.50 -1.89; O 80: -2.20 -1.26 -0.78; O 111: 1.69 -0.20 2.17; Ga 25: -0.93 -1.55 -2.11; O 109: 0.36 2.09 -2.00; O 112: -0.07 -2.84 0.82; In 7: -0.12 2.98 -0.05; Zn 46: 1.56 -2.05 1.60; O 155: -1.61 -0.91 2.53; O 117: 3.03 0.68 -0.70; In 14: 3.03 1.18 1.30; O 129: 1.47 2.89 1.48; Zn 67: 2.31 -2.51 -1.20; Ga 31: -1.59 -2.72 1.86; O 128: -1.29 -0.39 -3.54; O 148: -2.84 1.78 -1.77; Zn 68: -0.16 -3.82 -0.82; Zn 40: -2.58 3.05 1.58", "about_this_form": ["In r²SCAN this form's highest filled level lies over the conduction edge or within 0.3 eV of it, so in a larger cell the band may take its electrons.", "Its H is bonded as at charge +1, and metals nearby trap the two further electrons. Except in Ga-rich films with no In, such forms nearly always lie over their site's form at +1 in HSE06, even with the Fermi level at the conduction edge."], "nuclei": [{"nucleus": "²H of atom 162", "is": "a hydroxyl's H", "neighbours_(and_how_many_O_each_metal_has)": "nearest O at 0.986 and 2.01 Å; its O has Zn at 1.97 Å (4 O), Zn at 2.05 Å (4 O), In at 2.31 Å (5 O)", "C_Q_MHz": {"r²SCAN": 0.238, "LAK": 0.237, "HSE06": 0.24}, "η": {"r²SCAN": 0.03, "LAK": 0.03, "HSE06": 0.03}}, {"nucleus": "¹⁷O of atom 144", "is": "a hydroxyl's O", "neighbours_(and_how_many_O_each_metal_has)": "Zn at 1.97 Å (4 O), Zn at 2.05 Å (4 O), In at 2.31 Å (5 O); H at 0.986 Å", "from_the_defect_Å": 0.99, "in_the_perfect_film": "Zn at 1.95 Å (5 O), Zn at 1.99 Å (4 O), In at 2.10 Å (5 O), Zn at 2.12 Å (4 O)", "moved_from_there_Å": 1.49, "in_the_perfect_film_in_r²SCAN": {"C_Q_MHz": 1.17, "η": 0.64}, "C_Q_MHz": {"r²SCAN": -5.43, "LAK": -5.73, "HSE06": -5.45}, "η": {"r²SCAN": 0.44, "LAK": 0.4, "HSE06": 0.43}}, {"nucleus": "¹¹⁵In of atom 7", "is": "a metal with a share of the trapped electrons", "neighbours": "O at 2.20, 2.21, 2.31, 2.34 and 2.39 Å; nearest metal Zn at 2.95 Å", "from_the_defect_Å": 2.98, "in_the_perfect_film": "O at 2.10, 2.11, 2.15, 2.17 and 2.19 Å; nearest metal Zn at 3.08 Å", "moved_from_there_Å": 0.28, "s_electrons_gained_in_r²SCAN": 0.09, "in_the_perfect_film_in_r²SCAN": {"C_Q_MHz": 180, "η": 0.65}, "C_Q_MHz": {"r²SCAN": -124, "LAK": -137, "HSE06": -141}, "η": {"r²SCAN": 0.95, "LAK": 0.87, "HSE06": 0.88}}, {"nucleus": "⁶⁷Zn of atom 40", "is": "a metal with a share of the trapped electrons", "neighbours": "O at 1.98, 2.00 and 2.12 Å; nearest metal Zn at 2.74 Å", "from_the_defect_Å": 4.29, "in_the_perfect_film": "O at 1.94, 1.95, 1.99 and 2.04 Å; nearest metal Zn at 2.83 Å", "moved_from_there_Å": 0.2, "s_electrons_gained_in_r²SCAN": 0.06, "in_the_perfect_film_in_r²SCAN": {"C_Q_MHz": -12.8, "η": 0.88}, "C_Q_MHz": {"r²SCAN": 11.3, "LAK": 12.4, "HSE06": 12.4}, "η": {"r²SCAN": 0.76, "LAK": 0.55, "HSE06": 0.59}}], "other_atoms_within_4_Å": {"columns": "the atom (and its neighbours), its distance from the defect in Å, C_Q in MHz in the perfect film in r²SCAN, the same here in r²SCAN, LAK and HSE06, and η here in r²SCAN", "rows": ["O 74 (GaZn2) 2.01 5.12 4.25 3.97 4.39 0.59", "Zn 65 (4 O, was 5 O) 2.42 -26.0 20.2 20.5 20.5 0.40", "Zn 60 (4 O) 2.44 -16.8 29.6 30.1 29.7 0.50", "Zn 50 (4 O) 2.48 14.8 9.0 9.1 9.2 0.42", "O 80 (Ga2Zn) 2.65 4.50 -4.01 -3.79 -4.19 0.84", "O 111 (InZn3, was InZn2) 2.76 4.51 4.04 3.77 4.19 0.35", "Ga 25 (4 O) 2.78 -8.8 6.5 6.5 6.8 0.88", "O 109 (In2Zn2) 2.92 2.30 2.84 2.69 2.98 0.42", "O 112 (GaZn2) 2.95 6.21 6.17 5.80 6.35 0.17", "Zn 46 (4 O) 3.03 -15.1 -12.3 -12.5 -12.9 0.70", "O 155 (InGaZn2) 3.13 3.58 3.42 3.19 3.57 0.27", "O 117 (In2Zn) 3.18 4.65 5.28 4.91 5.54 0.45", "In 14 (6 O) 3.50 299 253 251 265 0.65", "O 129 (In4) 3.57 -1.90 -1.78 -1.75 -1.93 0.99", "Zn 67 (4 O) 3.61 15.2 13.3 13.5 13.6 0.72", "Ga 31 (5 O) 3.65 -19.9 -16.8 -17.0 -17.7 0.85", "O 128 (In2Ga) 3.79 3.29 3.61 3.36 3.80 0.66", "O 148 (In2Zn2) 3.79 -2.29 -1.94 -1.90 -2.06 0.59", "Zn 68 (4 O) 3.91 18.9 19.8 20.3 20.2 0.71"]}, "run_times": ["r²SCAN ground state, with core levels and field gradients, in VASP, 2 runs (162 to 163 atoms): 491 to 613 s each on 16 vCPUs (AMD EPYC, Intel Xeon).", "LAK ground state, with core levels and field gradients, in VASP (163 atoms): 724 s on 16 vCPUs (Intel Xeon).", "HSE06 ground state, with core levels and field gradients, in VASP (163 atoms): 2,918 s on 16 vCPUs (Intel Xeon)."]}